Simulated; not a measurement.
{"formula": "PtPb3Bi", "space_group": "P4_2/mnm", "property": "surface energy and work function", "of": {"face": "(1 0 0)", "termination": "Bi, with Pb at 0.40 Å beneath it as cut"}, "method": {"name": "r²SCAN+rVV10 on a slab", "program": "dft", "known_error": "In our r²SCAN tests, work functions were 0.2 eV too low on average and up to 0.7 (37 faces of 16 crystals), and five elements' mean surface energies within 21% of measurement; compounds' are untested."}, "notes": ["The surface stress is rough: in our test on one face of a metal, it went from 0.8 to 1.9 N/m with the mesh and the thickness.", "The cut breaks 12.7 Pb–Bi (3.41 to 3.44 Å) and 4.2 Pt–Pb (2.94 Å) bonds per nm², besides 8.5 Pb–Bi (3.73 Å) and 8.5 Pb–Pb (3.54 Å) contacts, for the two new faces together.", "The slab is bare and stoichiometric. A learned potential (PET-OMat) chose its cut and starting positions, from which r²SCAN+rVV10 relaxed it. A reconstruction may have been missed, and no other thickness was tried.", "The values leave out spin–orbit coupling."], "structure": {"cell": {"a": 11.44, "c": 4.132}, "sites": [["Pt", "4f", 0.0867, 0.0867, 0], ["Pb", "4f", 0.3971, 0.3971, 0], ["Pb", "8i", 0.0034, 0.3302, 0], ["Bi", "4g", 0.2949, 0.7051, 0]], "relaxed_in": "r²SCAN+rVV10", "starting_structure": "a calculated one from the Materials Project", "slab": {"atoms": 20, "thickness_A": 11.4, "surface_cell": {"a": 4.13, "b": 11.44, "gamma": 90.0}}}, "values": {"surface_energy_J_per_m2": 0.52, "work_function_eV": 4.1, "tensile_surface_stress_averaged_over_directions_N_per_m": 0.9, "outer_atoms_move_out_from_slab_middle_A": {"Bi": -0.01}}, "ground_state": {"method": "r²SCAN+rVV10", "program": "dft", "energy_above_hull_meV_per_atom": 4, "magnetic_order": "none"}, "notes_on_the_results": {"notes": ["Another cut of this face gives 0.57 J/m²."]}, "run_times": {"this_property": ["The learned potential PET-OMat, first guess at the structure, which DFT may not use (20 atoms): 10 s on 4 vCPUs (Intel Xeon).", "The learned potential PET-OMat, screening and relaxations of candidate slabs, 3 runs (at most 112 atoms): from 41 s (1 face) to 4.1 min (10 faces) on 16 vCPUs, summing to 6.7 min.", "r²SCAN+rVV10 relaxation in a fixed cell, 6 runs (cell with vacuum): from 40 s (20 atoms, 36 k-points, 5 steps) to 5.0 min (60 atoms, 18 k-points, 6 steps) on 16 vCPUs, summing to 17 min.", "r²SCAN+rVV10 single point, 9 runs: from 30 s (20 atoms, 70 k-points, cell with vacuum) to 5.3 min (60 atoms, 42 k-points, cell with vacuum) on 16 vCPUs, summing to 17 min.", "Together these used 11 vCPU-hours.", "These runs were for 6 cuts of its faces together."]}}